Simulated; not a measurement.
{"formula": "CaV4O8", "space_group": "Cm", "property": "effective masses", "method": {"name": "r²SCAN+U without spin–orbit coupling or phonons, as the bare bands' conductivity masses, averaged over each edge's carriers at 300 K", "program": "The DFT code and BoltzTraP2 26.3.1"}, "notes": ["A carrier's mass is the harmonic mean over directions.", "The distance to the next band is the least at one k-point, among the states within 0.1 eV of the edge.", "The moments are held in their order, which a real crystal may have lost at 300 K. Another order, even of nearly the same energy, can halve or double a heavy mass.", "Values are capped at 50 mₑ. A heavier mass is only rough, and the interpolation's noise can make it far too light.", "These masses can depend strongly on the U, and with the same U two codes differed by a quarter in one of our tests. Real carriers in such a crystal may hop as small polarons, which are left out.", "The remaining notes are on the crystal's structure and ground state.", "In our tests on oxides, the gap in r²SCAN with a U missed measured ones by 0.5 eV on average, and was about as often too wide as too narrow.", "r²SCAN+U can choose the wrong magnetic order, or give one to a crystal that really has none."], "caution": "Some of these results are doubtful; see the notes after them.", "values": {"electron_mass_mₑ": 4.4, "electron_masses_by_direction_mₑ": {"along b": 2.6, "along a": 3.4, "normal to the ab plane": "over 50"}, "electron_density_of_states_mass_mₑ": 4.2, "effective_density_of_conduction_states_at_300_K_per_cm3": 2.1e+20, "distance_to_the_next_conduction_band_of_its_spin_eV": 0.11, "hole_mass_mₑ": 11, "hole_masses_by_direction_mₑ": {"along b": 5.9, "along a": 9.4, "normal to the ab plane": "over 50"}, "hole_density_of_states_mass_mₑ": 11, "effective_density_of_valence_states_at_300_K_per_cm3": 8.6e+20, "distance_to_the_next_valence_band_of_its_spin_eV": 0.18}, "structure": {"cell": {"a": 13.372, "b": 3.05, "c": 9.627, "beta": 132.2}, "sites": [["Ca", "2a", 0, 0, 0], ["V", "2a", 0.0711, 0, 0.7315], ["V", "2a", 0.2614, 0, 0.4063], ["V", "2a", 0.576, 0, 0.421], ["V", "2a", 0.7708, 0, 0.0886], ["O", "2a", 0.2099, 0, 0.5372], ["O", "2a", 0.2714, 0, 0.9575], ["O", "2a", 0.2433, 0, 0.1955], ["O", "2a", 0.5843, 0, 0.6204], ["O", "2a", 0.5657, 0, 0.8818], ["O", "2a", 0.6105, 0, 0.247], ["O", "2a", 0.8758, 0, 0.529], ["O", "2a", 0.9507, 0, 0.282]], "relaxed_in": "r²SCAN+U (U = 1 eV on V)", "starting_structure": "a calculated one from the Materials Project"}, "ground_state": {"method": "r²SCAN+U", "program": "dft", "energy_above_hull_meV_per_atom": 99, "magnetic_order": "antiferromagnetic", "kind_of_order_is_decided_in_this_method": false}, "notes_on_the_results": {"notes": ["Electrons: 2.65 mₑ along b, 3.37 along a and 29000 normal to the ab plane, with a harmonic mean of 4.45. Their density-of-states mass, with all bands and valleys, is 4.16 mₑ. At the edge's own wavevector, the next band of its spin lies 0.20 eV higher. Among the states within 0.1 eV of the edge, that vertical distance falls to about 0.11 eV.", "Holes: 5.87 mₑ along b, 9.39 along a and 9300 normal to the ab plane, with a harmonic mean of 10.8. Their density-of-states mass, with all bands and valleys, is 10.6 mₑ. At the edge's own wavevector, the next band of its spin lies 0.36 eV lower. Among the states within 0.1 eV of the edge, that vertical distance falls to about 0.18 eV.", "The gap of these bands, 0.37 eV, is well under HSE06's, 1.29, but HSE06 can overstate the gaps of such compounds, so either may be the nearer.", "The real crystal may be a metal, without these band edges.", "The magnetic cell is twice as large as the crystal's primitive cell. That folds the bands, so the next band can be the same one, brought from another wavevector.", "The remaining notes are on the crystal's structure and ground state.", "The crystal's relaxation moved far from the starting structure."], "on_the_method": {"known_error": "We have no test on magnets or on bands as narrow as its electrons' and holes', whose masses depend strongly on the functional and the U, and whose real carriers often hop as small polarons."}}, "run_times": {"this_property": ["r²SCAN+U single point with band energies, 5 runs (26 atoms, 150 k-points, spin-polarised): from 27 s (bands at 2 k-points) to 2.5 min (bands at 320 k-points) on 16 vCPUs (AMD EPYC), summing to 7.4 min.", "BoltzTraP2, band interpolation and Boltzmann transport (26 atoms, 14 bands, 225 irreducible k-points): 6 s on 4 vCPUs (AMD EPYC).", "Together these used 2.0 vCPU-hours."]}}